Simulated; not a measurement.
{"formula": "Hg3Se2S", "space_group": "Cmc2_1", "property": "lattice thermal conductivity", "of": {"temperature_K": 300}, "method": {"name": "the phonons' Boltzmann equation with three-phonon, four-phonon and isotope scattering but none by electrons, and wave-like tunnelling between branches, on forces from r²SCAN+rVV10", "program": "The DFT code, phono3py 4.13 and FourPhonon 1.3, with our own scripts for the force constants", "known_error": "In our tests near 300 K, some in PBEsol, crystals that were too anharmonic for this method or had imaginary modes came out at 0.3 to 4 times the measured value."}, "notes": ["Se and S are ordered here on sites with like surroundings, over which a real sample may mix them at random. The conductivity is the ordered model's. Scattering by disorder is left out, so the disordered alloy's may be several times lower, above all where it mixes unlike masses.", "An element's sites are numbered in the order in which the structure lists them.", "The supercells' electrons are smeared by 0.2 eV, which weakens any anomaly that comes from the Fermi surface.", "Wavevectors q are in the reciprocal axes of the conventional cell.", "The values leave out spin–orbit coupling."], "caution": "Some of these results are doubtful; see the notes after them.", "values": {"conductivity_W_per_m_K": null}, "structure": {"cell": {"a": 12.867, "b": 7.407, "c": 7.009}, "sites": [["Hg", "4a", 0, 0.1567, 0], ["Hg", "8b", 0.1621, 0.3294, 0.4802], ["Se", "8b", 0.1648, 0.3302, 0.8613], ["S", "4a", 0, 0.1639, 0.3638]], "relaxed_in": "r²SCAN+rVV10", "starting_structure": "a calculated one from the Alexandria database"}, "ground_state": {"method": "r²SCAN+rVV10", "program": "dft", "energy_above_hull_meV_per_atom": 35, "magnetic_order": "none"}, "notes_on_the_results": {"notes": ["The conductivity isn't settled, since at 300 K the calculated widths of its phonons are on average 23.7% of their frequencies, counting none as over 100%, and we trust this perturbation theory only up to 8%. Without four-phonon scattering, whose calculated rates are unsure once they are so high, the mean width would be 6.8%. The fitted force constants give no imaginary phonon.", "The solution itself came to 0.33 W/(m K), as a mean over directions. That and the figures below may be far off, and count as no values. In our tests, crystals that were too anharmonic mostly came out at 0.4 to 0.9 times their measured conductivities, but CuI at 4 times. The force constants were fitted to the forces in 118 randomly displaced supercells, without the long-range forces of Born charges, which need a gap.", "By direction, the solution came to 0.32 W/(m K) along a, 0.33 along b and 0.34 along c.", "In r²SCAN+rVV10 the crystal has no gap, or one of under 0.1 eV. Heat that electrons carry, which is most of a good metal's, is left out, and so is their scattering of phonons. In our test, InAs, InSb and black phosphorus, whose calculated gaps are under 0.1 eV, came within 13% of their measured conductivities. Cu, TiC and θ-TaN came within 15% of the lattice's part in published calculations that have that scattering, but W was 4 times as high. Al was about 2 to 3.5 times as high as published even without it. TiN, HfN, TaC and NbC, which were checked for their high values, were 4 to 9 times as high as published lattice parts.", "The heat capacity is 1.43 MJ/(m³ K). In displacements as large as classical thermal motion's, the cubic forces are 28% of the harmonic ones. The strongest bonds set that figure, which says little of a loosely held atom. Over all the modes, most of which carry little heat, the phonons' widths are on average 23.7% of their frequencies, and would be 6.8% without four-phonon scattering. Four-phonon collisions make 55% of the scattering of those that carry the heat.", "Half of the heat is carried by phonons below 60 cm⁻¹, and nine tenths below 84, in a spectrum that reaches 266 and whose widest gap runs from 177 to 234. Half is carried by free paths of over 2.5 nm, in modes that hold 2.1% of the heat capacity. Half is carried by phonons that are faster than 1.3 km/s, and half by those that live longer than 1.8 ps. These medians follow whichever modes still carry the heat, so more scattering can raise them.", "By frequency, in steps of 10 cm⁻¹ from zero, the shares of the heat are 12, 11, 5, 2, 6, 14, 15, 18 and 12%, with 5% above 90. By branch, counted from the lowest at each wavevector, the first 6 carry 10, 11, 1, 1, 1 and 1%, and the other 30 together 76%.", "These are the 8 modes with the largest shares of the heat on this mesh of 810 wavevectors, each with its number of equivalent wavevectors, its frequency, speed and lifetime, and their joint share: branch 1 at q = (1/5, 1/9, 0), ×4, 8 cm⁻¹, 1.1 km/s, 22 ps, 1.4%; branch 2 at q = (0, 1/9, 1/9), ×4, 10 cm⁻¹, 1.3 km/s, 14 ps, 1.4%; branch 2 at q = (1/5, 0, 0), ×2, 7 cm⁻¹, 1.2 km/s, 27 ps, 1.4%; branch 1 at q = (1/5, 0, 0), ×2, 6 cm⁻¹, 1.1 km/s, 30 ps, 1.3%; branch 1 at q = (0, 1/9, 0), ×2, 6 cm⁻¹, 1.1 km/s, 30 ps, 1.2%; branch 2 at q = (1/5, 0, 1/9), ×4, 11 cm⁻¹, 1.3 km/s, 12 ps, 1.1%; branch 2 at q = (0, 0, 1/9), ×2, 5 cm⁻¹, 0.97 km/s, 33 ps, 1.1%; branch 1 at q = (1/5, 1/9, 1/9), ×8, 10 cm⁻¹, 1.0 km/s, 9.6 ps, 1.0%. The modes nearest Γ also stand for the longer waves that the mesh misses, so their shares, and those of the lowest frequencies, depend on the mesh. The four-phonon rates are sampled at random, so the lifetime and share of a mode that is scattered mostly that way can be far off.", "It would be 135% higher without four-phonon scattering, the same with one isotope of each element, and the same by relaxation times, which treat every collision as resisting the flow. The rise without four-phonon scattering is more than those collisions' share suggests, partly since it rests on modes with little other scattering, which are sampled coarsely. Tunnelling between modes gives 49% of it, or 0.16 W/(m K), which is left out of the shares of the heat above. Our own correction for the longest sound waves, which phono3py's mesh samples poorly, gives 3% of the conductivity. In grains of 100 nm, whose walls scatter every phonon, it is 0.32 W/(m K), or 97% as much. Of the heat in those grains, tunnelling aside, half is carried below 61 cm⁻¹ and nine tenths below 85, and the lowest three branches carry 19%. With the bulk crystal's tunnelling, the conductivity within such a grain is 0.31 W/(m K) along a, 0.32 along b and 0.33 along c. Tunnelling isn't calculated again for the mean values without four-phonon scattering, with one isotope of each element and in grains, but is held at 0.16 W/(m K).", "By the fitted force constants, the lowest optical mode at Γ is 16 cm⁻¹, moving the atoms mostly along b, with 84% of its kinetic energy on Hg (74% on Hg2) and 15% on Se; and the lowest mode of the waves that double the cell, at q = (0, 0, 1/2), is 8 cm⁻¹, with 85% of its kinetic energy on Hg (74% on Hg2 and 11% on Hg1) and 14% on Se. Under 40 cm⁻¹ the fit can be off by tens of cm⁻¹, and can hide a weak instability.", "At 300 K its phonons are strongly damped. Heat then also shifts their frequencies, which is left out, and can change the value by a third or more.", "Its harmonic spectrum, by frozen waves, leaves it unsettled whether any mode is imaginary.", "The remaining notes are on the crystal's structure and ground state.", "The ground state's bands, in r²SCAN+rVV10, touch or overlap only slightly, and that functional can close a real gap."]}, "run_times": {"this_property": ["Drawing of randomly displaced supercells: 1 s on 4 vCPUs (AMD EPYC).", "r²SCAN+rVV10 single point, 122 runs: from 20 s (36 atoms, 16 k-points) to 2.0 min (60 atoms, 16 k-points) on 16 vCPUs (AMD EPYC), summing to 2.0 h.", "phono3py and FourPhonon, phonon Boltzmann transport with three-phonon scattering and randomly sampled four-phonon processes, after a fit of force constants to given forces (12 atoms, 810 three-phonon q-points): 4.3 min on 16 vCPUs (AMD EPYC).", "Together these used 33 vCPU-hours."]}}